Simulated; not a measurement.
{"title": "Electromigration barriers: the Zr vacancy on ZrSi2(130)", "crystal": {"formula": "ZrSi2", "structure": "C49", "space group": "Cmcm (63)", "r²SCAN conventional cell's edges in Å, and its angles": [3.688, 14.866, 3.666, 90.0, 90.0, 90.0]}, "face": "An ideal cut, bare and relaxed, with no search for a reconstruction or segregation. It has Si outermost. Of this plane's 4 ideal cuts it's the lowest in r²SCAN, at the exact composition. Those cuts are all between whole layers. A face with only part of its top layer wasn't among them, and can be lower.", "method": "Plane-wave PAW DFT, in a periodic slab of 76 atoms, 8.4 Å thick, with its lowest layers held, about 15 Å of vacuum and a dipole correction, at the perfect crystal's lattice at 0 K, with no spin–orbit coupling or zero-point energy. The learned potential PET-MAD proposed the starting structures, and gives none of the values. Structures and vibrations are r²SCAN's, without spin, with 0.25 eV of Gaussian smearing and k-points about 0.21 Å⁻¹ apart. Energies are single points on an interpolated mesh that is twice as fine, extrapolated from 0.15 eV of smearing to none, each with a search for lower electronic and magnetic states at 0.27 Å⁻¹. PBEsol and RPBE take those structures, scaled to their own volumes of the crystal. The smooth cutoff's middle is 360 eV in r²SCAN and 360 eV in the others. The vibrations of form 2 were run separately, in 2 minutes on an H100, and aren't among its listed runs.", "lab_check": "This method missed its lab check. The main method differed from 11 measured barriers of a metal's own adatom, on faces of Al, Cu, Ir, Rh and W, by 22% on average (9 too high), and gave no value for 1 more. Our limit for passing is 20%. Vacancies, formation energies and compounds' faces are unchecked.", "our_tests": "In r²SCAN, on pure metals, larger slabs moved 47 defects' easiest barriers on average by 5% of their mean size (0.29 eV at most, and 8 by over 10%), their formation energies by 10% (0.22 eV, and 22), and 39 activation energies by 4% (0.28 eV, and 7). Denser k-points moved barriers and activation energies by under 1% on average, and δD's prefactor by up to twofold. Compounds' faces weren't tested so. A search can miss a lower form or route. ", "about": "As this defect travels it carries 1 Zr atom the other way. A migration barrier is the highest saddle of the lowest route found on which the defect advances without end, over the lowest form that has the same atoms, which needn't lie on that route. How much it carries depends on its number too, so the activation energy adds its formation energy, with atoms taken from or given to the bulk. That is an effective energy at 300 °C, with the chemical potentials that the bulk's single defects set at the exact composition. δD is its number per area in equilibrium, with its vibrations' entropy, times its diffusion coefficient and an atom's volume, on a terrace with no steps or thermal expansion. Neither δD nor the activation energy is given where it forms for under 0.15 eV in this slab, since a face with so cheap a defect wouldn't stay as it was cut. Rates are from classical harmonic transition-state theory, with the forms in equilibrium with each other, and are poor for barriers under about 0.15 eV. All methods use r²SCAN's vibrations of all the free atoms, in which any mode under 1.0 THz counts as that, but for a saddle's unstable one. Diffusion is that of a walk on the listed hops. A hop with no prefactor of its own takes that of r²SCAN's limiting one, and a form with no vibrations of its own takes the entropy of r²SCAN's lowest. The walk's count of parallel paths can be threefold off. The temperatures stand for a working chip, an accelerated test and the hottest step in making its wiring, at zero pressure. The current's force isn't calculated here. Lengths are in Å, volumes in Å³, charges in e and moments in μB. Bader charges are rough, and are left out where the program found their basins unstable. In r²SCAN the Zr vacancy on (130) rests at 0 K as Si vacancy, Zr vacancy and Si adatom, which is 0.09 eV lower, and its barrier counts from there.", "search": {"about": "The potential tried hops of near atoms of either element into an empty site, and of two in a chain where one alone fell back. The defect had to stay within about 5 Å across, with at most three further misplaced atoms or empty sites, and no deeper than 1.6 Å. That width left out its displaced neighbours. A second search, from another seed, went on from the first. It sought no saddle over 7 eV. r²SCAN screened the likely hops by single points, and refined the lowest routes by climbing-image elastic bands.", "on the potential": {"forms": 2, "elastic bands": 12}, "in r²SCAN": {"single points": 6, "relaxations": 6, "elastic bands": 9}}, "supercell": [[7.3328, -9.2654, 0.0], [7.3328, 9.2654, 0.0], [0.0, 0.0, 24.0]], "top layers of the clean face, in r²SCAN": {"Si": {"mean Bader charge": -0.47}, "Zr": {"mean Bader charge": 1.44}}, "forms, with energies over each method's lowest": [{"form": 1, "energy, eV": {"r²SCAN": 0.0, "PBEsol": 0.0, "RPBE": 0.0}, "in r²SCAN": {"parts": [{"part": "Si vacancy", "site's depth under the top": 0.0, "neighbours": {"Si": "1 at 2.30, 1 at 2.35, 1 at 2.51", "Zr": "1 at 2.78, 1 at 2.85"}, "neighbours in the perfect cell": {"Si": "2 at 2.38, 1 at 2.59", "Zr": "2 at 2.86"}, "neighbours' mean Bader charges": {"Si": -0.57, "Zr": 1.43}}, {"part": "Zr vacancy", "site's depth under the top": 1.3, "neighbours": {"Si": "1 at 2.48, 1 at 2.54, 1 at 2.69, 1 at 2.71, 1 at 2.75, 1 at 2.78, 1 at 2.80, 1 at 2.81, 1 at 2.92"}, "neighbours in the perfect cell": {"Si": "2 at 2.72, 1 at 2.74, 3 at 2.80, 2 at 2.86, 1 at 2.89"}, "neighbours' mean Bader charges": {"Si": -0.39}}, {"part": "Si adatom", "height over the top": 0.15, "straight beneath": "Si, 2.5 down", "neighbours": {"Si": "1 at 2.43, 2 at 2.47", "Zr": "1 at 2.93, 1 at 2.99"}, "Bader charge": -0.21}], "the parts' distances from each other": [5.92, 3.65, 5.96], "structure": {"elements, in order": "Si24Zr12Si28Zr11", "positions": [[8.2494, -1.4192, 6.5], [8.2494, -4.888, 6.7831], [2.7498, 3.1448, 7.7004], [10.0826, -0.324, 7.9835], [0.9166, 0.7825, 9.4584], [8.2494, -2.6863, 9.7415], [11.9158, -1.4192, 6.5], [4.583, 4.3774, 6.7831], [6.4162, 3.1448, 7.7004], [13.749, -0.324, 7.9835], [4.583, 0.7825, 9.4584], [11.9158, -2.6863, 9.7415], [8.2494, 7.8462, 6.5], [8.2494, 4.3774, 6.7831], [10.0826, 3.1448, 7.7004], [2.7498, -0.324, 7.9835], [8.2494, 0.7825, 9.4584], [8.2494, 6.5791, 9.7415], [4.583, -1.4192, 6.5], [4.583, -4.888, 6.7831], [6.4162, -6.1206, 7.7004], [6.4162, -0.324, 7.9835], [11.9158, 0.7825, 9.4584], [4.583, -2.6863, 9.7415], [8.2494, -7.8682, 6.7025], [10.0826, -3.1404, 7.781], [8.2494, -5.6665, 9.6609], [4.583, 1.3972, 6.7025], [6.4162, 6.125, 7.781], [4.583, 3.5989, 9.6609], [8.2494, 1.3972, 6.7025], [2.7498, -3.1404, 7.781], [8.2494, 3.5989, 9.6609], [11.9158, 1.3972, 6.7025], [6.4162, -3.1404, 7.781], [4.583, -5.6665, 9.6609], [10.0871, -3.9068, 10.6553], [2.7383, 1.8183, 10.9868], [8.2382, -6.3362, 12.3525], [8.2756, -0.5766, 12.8524], [10.1426, -1.6791, 13.796], [10.0239, -5.3156, 13.7857], [8.0897, -6.256, 14.8155], [6.4147, 5.3556, 10.6617], [6.4336, 1.8397, 10.9511], [4.5665, 2.8437, 12.305], [11.9066, -0.5126, 12.5876], [6.4239, 7.6729, 13.6863], [6.5108, 4.0995, 13.8046], [4.5935, 3.0051, 14.7341], [10.0815, 5.3565, 10.631], [10.0787, 1.8558, 10.9284], [8.2677, 2.9987, 12.3272], [0.9799, -0.3053, 12.8504], [2.7189, -1.5639, 13.7441], [10.2175, 4.0795, 13.7708], [8.4002, 3.058, 14.8551], [6.4187, -3.9089, 10.6585], [6.4057, -7.4082, 10.9309], [11.9151, 2.9663, 12.3921], [4.533, -0.4121, 12.9027], [6.3902, -1.5957, 13.7956], [6.3008, -5.1436, 13.7369], [11.9386, -0.6293, 15.0548], [10.0541, -0.9484, 10.7533], [8.268, -3.476, 12.6425], [13.7788, -0.9452, 10.7613], [11.9206, -3.5018, 12.6623], [6.4929, 1.2909, 13.64], [2.7373, -0.9541, 10.7757], [8.2683, 5.8242, 12.6018], [10.1136, 1.246, 13.5984], [6.4178, -0.9537, 10.8008], [4.5549, -3.4041, 12.5705], [6.323, -7.9963, 13.6293]]}}}, {"form": 2, "energy, eV": {"r²SCAN": 0.09, "PBEsol": 0.15, "RPBE": 0.1}, "in r²SCAN": {"parts": [{"part": "Zr vacancy", "site's depth under the top": 1.3}], "its vibrations' entropy over form 1's, in k": -0.4, "its share of these defects at 300 °C": 0.05}}, {"form": 3, "energy, eV": {"r²SCAN": 0.43, "PBEsol": 0.53, "RPBE": 0.37}, "in r²SCAN": {"parts": [{"part": "Si vacancy", "site's depth under the top": 0.0}, {"part": "Zr vacancy", "site's depth under the top": 1.3}, {"part": "Si adatom", "height over the top": 0.16, "straight beneath": "Si, 2.5 down", "neighbours": {"Si": "1 at 2.42, 2 at 2.47", "Zr": "1 at 3.00, 1 at 3.05"}}], "the parts' distances from each other": [2.86, 5.56, 5.99], "other atoms far off any site, with that distance": [["Si", 2.06]]}}, {"form": 4, "energy, eV": {"r²SCAN": 1.9, "PBEsol": 1.56, "RPBE": 1.7}, "in r²SCAN": {"parts": [{"part": "Zr vacancy", "site's depth under the top": 1.3}, {"part": "Zr vacancy", "site's depth under the top": 1.3}, {"part": "Zr adatom", "height over the top": -0.14, "straight beneath": "Si, 5.3 down"}], "the parts' distances from each other": [3.67, 2.19, 2.19], "other atoms far off any site, with that distance": [["Si", 1.29], ["Si", 1.29], ["Si", 0.83], ["Si", 0.64]]}}], "hops, with energies likewise": [{"hop": 1, "from form": 1, "to form": 3, "moves": ["Si goes 2.22 Å, from Si's site to Si's site", "Si goes 2.09 Å, from Si's site to Si's site", "Si goes 2.09 Å, from Si's site to off the sites"], "saddle, eV": {"r²SCAN": 0.91, "PBEsol": 1.05, "RPBE": 0.84}}, {"hop": 2, "from form": 2, "to form": 3, "moves": ["Si goes 3.76 Å, from Si's site to off the sites", "Si goes 2.22 Å, from Si's site to off the sites", "Si goes 2.26 Å, from Si's site to Si's site", "Si goes 2.16 Å, from Si's site to Si's site"], "saddle, eV": {"r²SCAN": 1.0, "PBEsol": 1.01, "RPBE": 0.85}}, {"hop": 3, "from form": 2, "to form": 1, "moves": ["Si goes 3.7 Å, from Si's site to off the sites"], "saddle, eV": {"r²SCAN": 1.36, "PBEsol": 1.3, "RPBE": 1.22}}, {"hop": 4, "from form": 2, "to form": 4, "moves": ["Zr goes 2.24 Å, from Zr's site to off the sites", "Si goes 1.67 Å, from Si's site to off the sites", "Si goes 1.56 Å, from Si's site to off the sites"], "r²SCAN Vineyard prefactor from form 1, THz": 98.0}], "directions": {"along [001]": {"the hops in one period of r²SCAN's route, each in some orientation and sense": [4, 4], "limiting hop": {"r²SCAN": 4, "PBEsol": 4, "RPBE": 4}, "form 1 isn't on this route, whose barrier from its own lowest form is, in eV": {"r²SCAN": 2.53, "PBEsol": 2.43, "RPBE": 2.34}, "rates": {"r²SCAN unstable mode, i THz": 1.2, "r²SCAN Vineyard prefactor from form 1, in the fixed cell, THz": 98.0, "log10 of the passages over one such saddle each way, per second, over the number of defects in the lowest form": {"100 °C": {"r²SCAN": -21.4, "PBEsol": -20.8, "RPBE": -19.0, "spread": 2.4}, "300 °C": {"r²SCAN": -9.1, "PBEsol": -8.7, "RPBE": -7.5, "spread": 1.6}, "400 °C": {"r²SCAN": -5.6, "PBEsol": -5.3, "RPBE": -4.3, "spread": 1.3}}}, "log10 of the defect's own diffusion coefficient at 300 °C, in cm²/s": {"r²SCAN": -24.6, "PBEsol": -24.1, "RPBE": -23.0}, "limiting saddle, in r²SCAN": {"moving atoms": [{"element": "Zr", "off the straight line": 0.26, "Bader charge": 1.42}, {"element": "Si", "off the straight line": 0.53, "neighbours": {"Zr": "2 at 2.55"}, "Bader charge": -0.44}, {"element": "Si", "off the straight line": 0.19, "neighbours": {"Si": "1 at 2.33, 1 at 2.43, 1 at 2.64", "Zr": "1 at 2.63"}, "Bader charge": -0.16}], "structure": {"elements, in order": "Si24Zr12Si28Zr11", "positions": [[8.2494, -1.4192, 6.5], [8.2494, -4.888, 6.7831], [2.7498, 3.1448, 7.7004], [10.0826, -0.324, 7.9835], [0.9166, 0.7825, 9.4584], [8.2494, -2.6863, 9.7415], [11.9158, -1.4192, 6.5], [4.583, 4.3774, 6.7831], [6.4162, 3.1448, 7.7004], [13.749, -0.324, 7.9835], [4.583, 0.7825, 9.4584], [11.9158, -2.6863, 9.7415], [8.2494, 7.8462, 6.5], [8.2494, 4.3774, 6.7831], [10.0826, 3.1448, 7.7004], [2.7498, -0.324, 7.9835], [8.2494, 0.7825, 9.4584], [8.2494, 6.5791, 9.7415], [4.583, -1.4192, 6.5], [4.583, -4.888, 6.7831], [6.4162, -6.1206, 7.7004], [6.4162, -0.324, 7.9835], [11.9158, 0.7825, 9.4584], [4.583, -2.6863, 9.7415], [8.2494, -7.8682, 6.7025], [10.0826, -3.1404, 7.781], [8.2494, -5.6665, 9.6609], [4.583, 1.3972, 6.7025], [6.4162, 6.125, 7.781], [4.583, 3.5989, 9.6609], [8.2494, 1.3972, 6.7025], [2.7498, -3.1404, 7.781], [8.2494, 3.5989, 9.6609], [11.9158, 1.3972, 6.7025], [6.4162, -3.1404, 7.781], [4.583, -5.6665, 9.6609], [10.0722, -3.9029, 10.6742], [2.7504, 1.8285, 10.9708], [8.2782, -6.3021, 12.337], [8.1914, -0.3657, 12.8557], [10.0141, -1.6011, 13.7991], [9.5358, -4.8732, 14.0721], [8.442, -6.8359, 14.7048], [6.4093, 5.3526, 10.673], [6.4362, 1.8415, 10.9376], [4.6097, 2.8375, 12.3967], [11.9406, -0.6842, 12.8533], [6.4666, 7.5672, 13.8025], [6.5354, 3.884, 13.8271], [4.3277, 3.6357, 14.6965], [10.0863, 5.3539, 10.6532], [10.1149, 1.8471, 10.9122], [8.3966, 2.9518, 12.3559], [0.9566, -0.5058, 12.8868], [2.8296, -1.5495, 13.712], [10.0844, 4.0902, 13.7447], [7.8934, 1.6445, 14.4304], [6.4044, -3.9069, 10.6233], [6.4261, -7.419, 10.9414], [11.9786, 3.0392, 12.3151], [4.4549, -0.2726, 12.6009], [6.2604, -1.4105, 13.7441], [6.5743, -5.1955, 13.8151], [11.9428, 3.1488, 14.8438], [10.0718, -0.9419, 10.8024], [8.1395, -3.2922, 12.5697], [13.767, -0.9545, 10.7904], [11.8925, -3.5422, 12.6612], [5.3794, 1.2391, 14.4702], [2.7205, -0.9602, 10.7345], [8.2658, 5.76, 12.6158], [10.267, 1.2845, 13.5894], [6.4195, -0.9275, 10.7637], [4.6095, -3.4156, 12.6021], [6.3559, -8.0065, 13.6154]]}}}, "across [001]": "The search found no route that advances without end."}, "for reference, copper's vacancy on (111), calculated alike": {"migration barrier, eV": {"r²SCAN": 0.74, "PBEsol": 0.75, "RPBE": 0.63}, "activation energy, with its formation, eV": {"r²SCAN": 1.61, "PBEsol": 1.68, "RPBE": 1.35}}, "doubts": ["In r²SCAN the Si vacancy on (130) forms for under 0.15 eV, so in equilibrium this face wouldn't stay as it was cut.", "Some of these results are doubtful; see the notes after them."], "notes_on_the_results": {"doubts": ["On the potential it also had a lower form that was too wide, deep or tangled to be followed.", "In r²SCAN the Si adatom on (130) forms for under 0.15 eV, so in equilibrium this face wouldn't stay as it was cut."]}, "run_times": ["r²SCAN relaxation of the crystal, and its stresses in each functional, in the DFT code (6 atoms): 92 s on 16 vCPUs (AMD EPYC).", "r²SCAN relaxation of the clean face in the DFT code (19 atoms): 84 s on 16 vCPUs (Intel Xeon).", "r²SCAN relaxation (76 atoms): 28 s on 16 vCPUs (AMD EPYC).", "r²SCAN single point, with a search for lower electronic states, in the DFT code, 9 runs (75 to 76 atoms): 16 to 30 s each on one H100.", "PBEsol single point, with a search for lower electronic states, in the DFT code (76 atoms): 142 s on 16 vCPUs (AMD EPYC).", "RPBE single point, with a search for lower electronic states, in the DFT code (76 atoms): 216 s on 16 vCPUs (Intel Xeon).", "r²SCAN vibrations in the DFT code (76 atoms): 1,164 s on 16 vCPUs (AMD EPYC).", "search for forms and paths on a learned potential, 2 runs (75 atoms): 654 to 731 s each on 16 vCPUs (AMD EPYC).", "r²SCAN single points on proposed structures in the DFT code (75 atoms): 18 s on one H100.", "r²SCAN relaxation, 6 runs (75 atoms): 9 to 18 s each on one H100.", "r²SCAN climbing-image elastic band in the DFT code, 9 runs (75 atoms): 30 to 112 s each on one H100.", "PBEsol single point, with a search for lower electronic states, in the DFT code, 8 runs (75 atoms): 13 to 28 s each on one H100.", "RPBE single point, with a search for lower electronic states, in the DFT code, 8 runs (75 atoms): 13 to 18 s each on one H100.", "r²SCAN vibrations, for some of the atoms, in the DFT code, 6 runs (75 atoms): 74 to 105 s each on one H100."]}